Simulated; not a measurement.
{"formula": "BaIn4Ga3", "space_group": "P4/mmm", "property": "optical response and colour of a metal", "method": {"name": "r²SCAN", "program": "dft", "known_error": "In our tests on 21 metals, its reflectance near 633 nm missed the measured one by 4 percentage points in the median, but by 19 to 28 in copper, TiN and AuAl₂, and in an earlier test by 38 in VN."}, "notes": ["The spectrum is that of independent particles, without local fields or spin–orbit coupling. The free electrons' damping isn't calculated, but taken as 0.1 eV. The transitions between bands are smeared by 0.1 eV, and their lifetimes, which would smooth peaks and dips, are left out.", "A reflectance is a flat surface's at normal incidence, and the colour is that of its mirror reflection in daylight. They and ε are means over polarisations. The film is free-standing and has that mean ε, and the sunlight is AM1.5G. The sphere is far smaller than the wavelength, and a value for a range is a mean over photon energy.", "The lowest plasmon is taken as the first energy at which ε₁ rises through zero with an ε₂ under 2, or under 5 if that zero is sharp. The strongest peak of energy loss can lie far higher. Over 8 eV ε₁ often grazes zero, so the plasmon can be many eV wide, and another zero could have counted. Its energy hasn't been tested against measurement."], "values": {"unscreened_plasma_energy_of_free_electrons_eV": 5.02, "least_unscreened_plasma_energy_over_polarisations_eV": 2.84, "polarisation_of_plasmon_and_onset": "across c", "lowest_plasmon_eV": 11.31, "interband_onset_eV": null, "reflectance_percent": {"450 nm": 68, "550 nm": 64, "633 nm": 63, "650 nm": 63}, "permittivity_at_633_nm": {"ε1": -3.9, "ε2": 28}, "interband_ε2": {"0.5 eV": 108, "0.75 eV": 50, "1 eV": 31, "1.25 eV": 28, "1.5 eV": 24, "2 eV": 27, "3 eV": 17, "5 eV": 3.3}, "plasmonic_quality_−ε1/ε2_at_633_nm": 0.14, "colour_CIELAB": {"L*": 84, "a*": 0, "b*": -4, "C*": 4}, "sunlight_absorbed_by_an_opaque_piece_percent": 32, "daylight_through_a_10_nm_film_percent": 15, "width_of_hyperbolic_range_eV": 0.0, "absorption_of_a_small_sphere_in_water_um2_per_um3": {"400 to 700 nm": 9.8, "700 to 1350 nm": 4.0}, "mean_interband_ε2_from_800_to_2500_nm": 41}, "structure": {"cell": {"a": 4.957, "c": 8.337}, "sites": [["Ba", "1a", 0, 0, 0], ["In", "4i", 0, 0.5, 0.3196], ["Ga", "1b", 0, 0, 0.5], ["Ga", "2h", 0.5, 0.5, 0.1518]], "relaxed_in": "r²SCAN", "starting_structure": "a calculated one from the Alexandria database"}, "ground_state": {"method": "r²SCAN", "program": "dft", "energy_above_hull_meV_per_atom": 4, "magnetic_order": "none"}, "notes_on_the_results": {"notes": ["The free electrons' plasma energy is 5.02 eV (5.8 across c and 2.8 along c). The plasmon is given for light polarised across c, where the crystal conducts best. With the transitions between bands, the lowest plasmon lies at 11.31 eV, where that polarisation's ε₁ rises through zero and ε₂, with the free electrons' part, is 0.24.", "For light polarised across c, the ε₂ of the transitions between bands is already over 1 at 0.3 eV, the lowest energy that is looked at, so no onset is given. A clear window, in which it stays under 1 just above the plasmon, is looked for only where the plasmon lies under 5 eV.", "At 633 nm, by axis, ε is −9.7 + 27i across c and 7.7 + 31i along c. Depending on the polarisation, it reflects 66% across c and 57% along c, a contrast of 8 points by the unrounded values.", "The absorption of a small sphere of it in water has no strong, clear peak between 0.5 and 5 eV, but rises to 94 μm² per μm³ by 5 eV. The sphere's plasmon needs ε₁ near −3.5 and a small ε₂.", "From 0.35 eV to 2.41 eV, ε₁ is negative for one polarisation and positive for another. But to count as hyperbolic it has to be larger in size than ε₂ in both, and no such range is 0.05 eV wide. Within that stretch it comes nearest at 1.47 eV, where ε is −15 + 24i across c and 16 + 25i along c."]}, "run_times": {"this_property": ["r²SCAN single point with independent-particle optics (8 atoms, 294 k-points, 147-point k-mesh for the optics, 114 bands, k·p interpolation between the k-points): 48 s on 4 vCPUs (AMD EPYC)."]}}